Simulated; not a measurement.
{"formula": "BiRuSe", "space_group": "P2_1/c", "property": "point defect", "of": {"defect": "O on Se's site"}, "method": {"name": "HSE06 supercell at one k-point, with the atoms held where r²SCAN left them after a search in PBEsol, and corrected for its size", "program": "VASP 6.6.1, with our DFT code for the band gap and the permittivities, and pydefect 0.10.1 for the correction"}, "notes": ["Charges from +2 to −2 were calculated, in a supercell of 48 atoms whose images lie 9.7 Å apart. There, at one mean-value k-point, away from Γ, VASP relaxed 16 defect structures with PBEsol, and then, with r²SCAN, the best at each charge that the defect held. A relaxation stops, often at its first step in the second functional, once it is predicted to gain under 4 meV more in the first or 8 meV in the second, and that gain is counted. One that runs out of steps may have up to 50 meV left. The size correction (after Kumagai and Oba) uses a static permittivity of 35 to 39 by axis.", "Each charge's spin was chosen at a k-point that splits degenerate levels, and in PBEsol unless another came close there, so a higher one may be the true one. An electron that might trap itself beside it wasn't sought. Only the nearest neighbours are listed, so longer bonds may be left out.", "The remaining notes are on the crystal's structure and ground state.", "Without spin–orbit coupling, the gap in r²SCAN of a compound of Pb, Bi or Po can be far wider than the real one, as it is in PbTe and Bi₂Te₃."], "caution": "Some of these results are doubtful; see the notes after them.", "structure": {"cell": {"a": 6.55, "b": 6.444, "c": 6.568, "beta": 113.34}, "sites": [["Bi", "4e", 0.145, 0.1375, 0.3749], ["Ru", "4e", 0.2966, 0.5123, 0.3024], ["Se", "4e", 0.3524, 0.6356, 0.6761]], "relaxed_in": "r²SCAN", "starting_structure": "a calculated one, made by putting other elements into a structure from the Materials Project or the Crystallography Open Database and relaxing it with the learned potential PET-OMat"}, "values": {"host_band_gap_eV": 0.94, "stable_charges": [2, 1, 0], "further_charges_may_be_stable": true, "transition_levels": [{"charges": "+2/+1", "above_valence_band_eV": 0.09, "below_conduction_band_eV": 0.86}, {"charges": "+1/0", "above_valence_band_eV": 0.23, "below_conduction_band_eV": 0.72}]}, "ground_state": {"method": "r²SCAN", "program": "our DFT code", "energy_above_hull_meV_per_atom": 0, "magnetic_order": "none"}, "notes_on_the_results": {"notes": ["VASP then ran HSE06 on five of the defect's structures and on the perfect cell, with the atoms held. Those are the states that were stable in r²SCAN or might become so, and the hybrid hasn't tested any other charge. The valence-band top is the perfect cell's highest level, moved by r²SCAN's step from its k-point to the true top, and the gap of 0.9 eV is HSE06's by our DFT code. These values leave out spin–orbit coupling, which narrows the ground state's gap by 0.05 eV.", "A carrier is widely spread in the hybrid. In so small a cell its exchange with itself and the size correction then make its level too deep, so that isn't settled.", "A charge of −1 or −2 isn't counted, since its last carriers are probably the band's own, which only so small a cell holds near the defect.", "As the Fermi level rises through the gap, the defect's charge seems to go from +2 to +1, then 0, then −1, then −2. (+2/+1) lies 0.09 eV above the valence-band top and 0.86 eV below the conduction-band bottom. (+1/0) lies 0.23 eV above the valence-band top and 0.72 eV below the conduction-band bottom. (0/−1) isn't settled, and came out 0.85 eV above the valence-band top and 0.09 eV below the conduction-band bottom. (−1/−2) isn't settled, and came out 0.94 eV above the valence-band top and 0.01 eV below the conduction-band bottom.", "Counting from the valence-band top, the study from r²SCAN's energies, in the same gap, has no level in the gap.", "At a charge of 0, it has 2 Ru at 2.06 to 2.12 Å and 1 Bi at 2.59 Å, where Se had 3 Ru at 2.44 to 2.49 Å and 1 Bi at 2.84 Å (of which 1 Ru is now 2.98 Å away), and lies 0.4 Å off the site. At a charge of −1, with one unpaired electron and 51% of the atoms' spin on five Ru, it has 2 Ru at 2.06 to 2.11 Å and 1 Bi at 2.58 Å, where Se had 3 Ru at 2.44 to 2.49 Å and 1 Bi at 2.84 Å (of which 1 Ru is now 2.99 Å away), and lies 0.4 Å off the site. At a charge of +1, with one unpaired electron and 61% of the atoms' spin on one Ru, it has 2 Ru at 2.02 to 2.04 Å and 1 Bi at 2.68 Å, where Se had 3 Ru at 2.44 to 2.49 Å and 1 Bi at 2.84 Å (of which 1 Ru is now 3.09 Å away), and lies 0.5 Å off the site. At a charge of −2, it has 2 Ru at 2.07 Å and 1 Bi at 2.59 Å, where Se had 3 Ru at 2.44 to 2.49 Å and 1 Bi at 2.84 Å (of which 1 Ru is now 2.96 Å away), and lies 0.4 Å off the site. At a charge of +2, with two unpaired electrons and 64% of the atoms' spin on two Ru, it has 2 Ru at 2.04 Å and 1 Bi at 2.59 Å, where Se had 3 Ru at 2.44 to 2.49 Å and 1 Bi at 2.84 Å (of which 1 Ru is now 3.06 Å away), and lies 0.5 Å off the site.", "At a charge of +2, HSE06 leaves a force of 0.7 eV/Å, net of any in the perfect cell, on an atom, so that state might gain up to some tenths of an eV by relaxing. At a charge of −1 and −2 a carrier has a wide orbital, which in so small a cell gains up to 0.13 eV too much by exchange with itself, so it may be bound that much less.", "That near the valence-band top, and at so high a charge, (+2/+1) may not lie in the gap at all, given the error of the correction for the cell's size. That near the conduction-band bottom, and at so high a charge, (−1/−2) may not lie in the gap at all, given the error of the correction for the cell's size.", "The charge +1 is stable by only 0.07 eV, which is within this method's error, so it may not be stable at all."], "on_the_method": {"known_error": "This sort of defect wasn't checked systematically, but donors' levels deeper than 0.1 eV were 0.3 eV from measured ones on average, and anion vacancies' 0.5 eV."}}, "run_times": {"this_property": ["Our DFT code, r²SCAN single point (12 atoms, 40 k-points): 11 s on 4 vCPUs (AMD EPYC).", "Our DFT code, HSE06 single point with band energies (12 atoms, 64 k-points, bands at 6 k-points): 3.3 min on 16 vCPUs (AMD EPYC).", "Our DFT code, HSE06 single point (12 atoms, 64 k-points): 2.4 min on 16 vCPUs (AMD EPYC).", "Our DFT code, r²SCAN single point with band energies (12 atoms, 80 k-points, bands at 4 k-points): 16 s on 4 vCPUs (AMD EPYC).", "Our DFT code, r²SCAN DFPT Γ-point phonons, permittivity and Born charges with their ground state (12 atoms, 150 k-points, further k-points of its own for the field's response): 4.4 min on 16 vCPUs (AMD EPYC).", "pydefect, finite-size charge corrections, 21 runs: 2 to 3 s each on 4 vCPUs (AMD EPYC), summing to 46 s.", "Its runs, timed or not, include those on the perfect crystal, and the semilocal search for the defect's structures."]}}